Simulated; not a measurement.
{"formula": "NpHI2", "space_group": "Cm", "property": "effective masses", "method": {"name": "r²SCAN+rVV10 without spin–orbit coupling or phonons, as the bare bands' conductivity masses, averaged over each edge's carriers at 300 K", "program": "The DFT code and BoltzTraP2 26.3.1"}, "notes": ["The layers lie in the ab plane.", "A carrier's mass is the harmonic mean over directions.", "The distance to the next band is the least at one k-point, among the states within 0.1 eV of the edge.", "The moments are held in their order, which a real crystal may have lost at 300 K. Another order, even of nearly the same energy, can halve or double a heavy mass.", "Values are capped at 50 mₑ. A heavier mass is only rough, and the interpolation's noise can make it far too light.", "The magnetic cell is 4 times as large as the crystal's primitive cell. That folds the bands, so the next band can be the same one, brought from another wavevector.", "In reality an actinide's 5f bands are much changed by spin–orbit coupling and by correlation, which are left out, so the figures for any edge that is made of them are only a rough guide.", "The remaining notes are on the crystal's structure and ground state.", "A partly filled 5f shell has several states in r²SCAN, and a calculation can end in one that is up to 0.1 eV per atom above the lowest, with another gap and another ranking of the magnetic orders.", "The ground state's moments on neptunium are the spins alone, without the orbital moments that spin–orbit coupling brings. The real moments on neptunium, and their order, may be quite different, or they may vanish.", "r²SCAN puts the filled 5f levels of neptunium too high and the empty ones too low, so the real gap may be much wider than r²SCAN's, as it was by 1.5 to 2 eV in our tests of three dioxides.", "With spin–orbit coupling a gap in r²SCAN+rVV10 is usually too narrow, so it needn't be nearer the real one than the gap without.", "r²SCAN+rVV10 can choose the wrong magnetic order, or give one to a crystal that really has none."], "caution": "Some of these results are doubtful; see the notes after them.", "structure": {"cell": {"a": 7.096, "b": 4.082, "c": 8.118, "beta": 106.84}, "sites": [["Np", "2a", 0, 0, 0], ["H", "2a", 0.3345, 0, 0.9994], ["I", "2a", 0.5713, 0, 0.7213], ["I", "2a", 0.7559, 0, 0.2785]], "relaxed_in": "r²SCAN+rVV10", "starting_structure": "a calculated one from the Alexandria database"}, "values": {"electron_mass_mₑ": 2.6, "electron_masses_by_direction_mₑ": {"normal to the ab plane": 1.8, "along a": 3.3, "along b": 3.5}, "electron_mass_within_layers_mₑ": 3.4, "electron_density_of_states_mass_mₑ": 2.1, "effective_density_of_conduction_states_at_300_K_per_cm3": 7.5e+19, "distance_to_the_next_conduction_band_of_its_spin_eV": 0.07, "hole_mass_mₑ": 18, "hole_masses_by_direction_mₑ": {"along a": 8.9, "along b": 20, "normal to the ab plane": "over 50"}, "hole_mass_within_layers_mₑ": 12, "hole_density_of_states_mass_mₑ": 20, "effective_density_of_valence_states_at_300_K_per_cm3": 2.2e+21, "distance_to_the_next_valence_band_of_its_spin_eV": 0.0}, "ground_state": {"method": "r²SCAN+rVV10", "program": "dft", "energy_above_hull_meV_per_atom": 0, "magnetic_order": "antiferromagnetic", "kind_of_order_is_decided_in_this_method": false}, "notes_on_the_results": {"notes": ["Holes: 8.94 mₑ along a, 20.1 along b and 110 normal to the ab plane, with a harmonic mean of 17.6. Within the layers the mass runs from 8.94 mₑ along a to 20.1 along b, with a harmonic mean of 12.4. Their density-of-states mass, with all bands and valleys, is 20.0 mₑ. At the edge's own wavevector, the next band of its spin lies 0.02 eV lower. Among the states within 0.1 eV of the edge, that vertical distance falls to zero.", "The gap of these bands, 1.64 eV, is well under HSE06's, 2.98, so their edges may be other states than the real ones, or have other shapes.", "The remaining notes are on the crystal's structure and ground state.", "The crystal's structure is within 0.1 Å of space group R3m."], "on_the_method": {"known_error": "We have no test on magnets or on bands as narrow as its holes', whose masses depend strongly on the functional, and whose real carriers often hop as small polarons."}}, "run_times": {"this_property": ["r²SCAN+rVV10 single point with band energies, 6 runs (16 atoms, 96 k-points, spin-polarised): from 8.7 min (bands at 40 k-points) to 31 min (bands at 320 k-points) on 16 vCPUs, summing to 2.1 h.", "BoltzTraP2, band interpolation and Boltzmann transport (16 atoms, 28 bands, 286 irreducible k-points): 10 s on 4 vCPUs (AMD EPYC).", "Together these used 34 vCPU-hours."]}}